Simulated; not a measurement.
{"formula": "Pt", "space_group": "Fm-3m", "property": "dilute substitutional solute", "of": {"solute": "Mo"}, "method": {"name": "r²SCAN supercell, relaxed in a fixed cell and corrected for its strain", "program": "dft", "known_error": "In pure non-magnetic metals, plain r²SCAN missed 22 measured heats of solution by 0.13 eV on average and up to 0.5, 32 changes of volume by 0.6 Å³ and up to 3.8, with transition metals' the worst, and 18 bindings with a vacancy by 0.07 eV and up to 0.2, and all three heats at saturation were 0.3 to 0.7 eV too high."}, "notes": ["One atom of Mo took the place of one of Pt in a supercell of 48 atoms that repeats every 9.7 Å, and the atoms were relaxed in the fixed cell.", "No site between the atoms was calculated. Each relaxation kept its starting symmetry, so a lower form with less would have been missed. Zero-point motion and the entropy of vibrations are left out.", "The values leave out spin–orbit coupling."], "caution": "The crystal's structure or ground state is in some doubt; see the notes after the results.", "values": {"replaces": "Pt", "heat_of_solution_from_its_element_eV": -1.79, "heat_of_solution_at_saturation_eV": 0.14, "change_of_volume_Å3_per_solute_atom": -0.3, "strongest_binding_with_a_neighbouring_vacancy_eV": -0.11}, "structure": {"cell": {"a": 3.94}, "sites": [["Pt", "4a", 0, 0, 0]], "relaxed_in": "r²SCAN", "starting_structure": "a measured one from the Crystallography Open Database"}, "ground_state": {"method": "r²SCAN", "program": "dft", "energy_above_hull_meV_per_atom": 0, "magnetic_order": "none"}, "notes_on_the_results": {"notes": ["Its heat of solution is −1.79 eV, counted from bcc Mo (space group Im-3m), so dissolving it gives off heat. At saturation the heat is 0.14 eV, with a chemical potential, counted from the element at 0 K, of −1.93 eV for Mo, in equilibrium with solid MoPt₁₅ from our own calculations. That heat depends on how stable solid MoPt₁₅ really is, for which only a predicted structure was used. The higher that is, the less dissolves.", "Relaxing moves the nearest atoms: 12 Pt by 0.05 Å inwards on average. By the cell's stress and the host's bulk modulus, each atom of Mo would shrink the crystal by 0.3 Å³, or 2% of a mean atom's volume. The Mo has next to no moment.", "Its binding energy with a vacancy of Pt at 2.79 Å is −0.11 eV, so they repel. There the Mo hardly moves towards the empty site or away. That is counted from the solute and the vacancy in cells of their own, with every cell corrected for its strain.", "The remaining notes are on the crystal's structure and ground state.", "Learned potentials relaxed some other structures of this formula and put them higher, and DFT didn't calculate them, so one may still be lower."]}, "run_times": {"this_property": ["Choice of a supercell: 4 s on 16 vCPUs (AMD EPYC).", "r²SCAN single point, 3 runs (1 atom, 10,080 k-points): 39 to 46 s each on 4 vCPUs (AMD EPYC), summing to 2.1 min.", "r²SCAN single point, 7 runs: from 70 s (47 atoms, 3×3×3 k-mesh, spin-polarised) to 5.1 min (47 atoms, 210 k-points) on 16 vCPUs (AMD EPYC), summing to 20 min.", "r²SCAN relaxation in a fixed cell, 6 runs (3×3×3 k-mesh): from 29 s (48 atoms, 4 steps) to 96 s (47 atoms, 6 steps) on 16 vCPUs (AMD EPYC), summing to 5.3 min.", "Together these used 7.0 vCPU-hours.", "Its runs, timed or not, include those on the perfect crystal, but not any shared ones behind its elements' energies and its competing phases."]}}